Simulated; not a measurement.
{"formula": "K2Ca2SbP", "space_group": "P4mm", "property": "electric field gradients and quadrupole couplings", "method": {"name": "r²SCAN+rVV10", "program": "dft", "known_error": "In our tests on 74 crystals, 83 quadrupole couplings of various elements lay typically 10% from the measured ones, and within 25% four times in five, though small ones can be far off."}, "notes": ["The gradients are for atoms at rest. Vzz is the tensor's principal value of largest size. A coupling is the size of eQVzz/h, for the isotope's tabulated quadrupole moment Q (Stone, IAEA, INDC(NDS)-0833, 2021). A site's number counts its element's sites in the structure's order.", "Spin–orbit coupling is left out, which can move the gradients at and beside Sb. In our tests it moved some heavy elements' by next to nothing, and Bi's in Bi₂Se₃ by over half.", "The remaining notes are on the crystal's structure and ground state.", "The gap in r²SCAN+rVV10 is typically 20 to 30% too narrow, by our tests.", "With spin–orbit coupling a gap in r²SCAN+rVV10 is usually too narrow, so it needn't be nearer the real one than the gap without."], "values": {"sites": {"K1": {"Vzz_1e21_V_per_m2": -0.88, "asymmetry": 0.0, "isotope": "39K", "quadrupole_coupling_size_MHz": 1.28, "highest_NQR_line_MHz": 0.639}, "K2": {"Vzz_1e21_V_per_m2": -0.41, "asymmetry": 0.0, "isotope": "39K", "quadrupole_coupling_size_MHz": 0.597, "highest_NQR_line_MHz": 0.298}, "Ca": {"Vzz_1e21_V_per_m2": -2.06, "asymmetry": 0.73, "isotope": "43Ca", "quadrupole_coupling_size_MHz": 2.04, "highest_NQR_line_MHz": 0.412}, "Sb": {"Vzz_1e21_V_per_m2": 7.35, "asymmetry": 0.0, "Vzz_axis": "along c (towards a neighbouring K)", "isotope": "121Sb", "quadrupole_coupling_size_MHz": 96.5, "highest_NQR_line_MHz": 29.0}, "P": {"Vzz_1e21_V_per_m2": 0.88, "asymmetry": 0.0}}}, "structure": {"cell": {"a": 5.129, "c": 7.873}, "sites": [["K", "1a", 0, 0, 0], ["K", "1b", 0.5, 0.5, 0.2555], ["Ca", "2c", 0.5, 0, 0.6507], ["Sb", "1a", 0, 0, 0.4274], ["P", "1b", 0.5, 0.5, 0.8222]], "relaxed_in": "r²SCAN+rVV10", "starting_structure": "a calculated one from the Open Quantum Materials Database"}, "ground_state": {"method": "r²SCAN+rVV10", "program": "dft", "energy_above_hull_meV_per_atom": 31, "magnetic_order": "none"}, "notes_on_the_results": {"notes": ["By Löwdin's projections, Sb's p orbital along the axis of Vzz holds 1.46 electrons, and the two across it 1.52 each on average. These counts move charge from anions to cations, so they compare only between sites with like neighbours, and to about 0.03 electron. In our tests an imbalance of under 0.2 electron followed the gradient poorly."]}, "run_times": {"this_property": ["r²SCAN+rVV10 single point with electric field gradients (6 atoms, 192 k-points): 18 s on 4 vCPUs (Intel Xeon).", "r²SCAN+rVV10 single point (6 atoms, 192 k-points): 23 s on 4 vCPUs (Intel Xeon).", "Together these used 2.7 vCPU-minutes."]}}